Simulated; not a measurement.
{"material": "amorphous SiO₂/largely crystalline HfO₂ with an oxide layer of 50% Mg and 50% Th", "family": "dipole layers between amorphous silica and largely crystalline hafnia", "design": {"dopant": "Th", "codopant": "Mg", "share": 50}, "added_cations_1e14_per_cm2": {"Mg": 3.63, "Th": 3.63}, "method": "Learned potentials made this structure. NEP89 quenched the two films, and PET-MAD relaxed them, and then, with every mass set to 25 u, melted the middle of the stack at 5000 K, held it at 3200 K for 4.5 ps, cooled it to 1400 K in 9 ps and then to 100 K, and relaxed it. r²SCAN at 500 eV (PAW, Γ point, dipole correction) then relaxed it for up to 12 steps, towards 0.12 eV/Å. Atoms tagged 0 stayed where the potentials put them, and those tagged 2 moved as one body. The undoped stacks' and crystalline oxides' values were calculated beforehand in the DFT code, with the same PAW files. A threshold shift is the vacuum step of a blank, which is the same stack with a layer of HfO₂, less this stack's.", "check_against_measurements": "This method missed its check: for six elements, differences between mean shifts were 0.32 V off, where 0.25 was allowed and predicting no change gives 0.44. That supports a large change's direction, and not its size. The other quantities are unchecked. No measured shift was compared for Th.", "limits": "There is no silicon channel, gate metal or fixed charge, and the layer was put at the interface by hand. The potentials have no explicit long-range electrostatics. PET-MAD's energies favour large dipoles more than r²SCAN's do, so it probably exaggerates differences between layers. The slab's free faces can set its gap. The melt's height is fixed by an assumed volume for each oxide, which the added thickness mostly repeats.", "note": "This is one small glass. Its step scatters from glass to glass by 0.6 to 1.2 V, depending on the layer, so only the mean of many is a prediction. A state's shares are as the DFT code divides it among the atoms, and another division would give other shares.", "zero_of_the_shifts": "The blank only adds HfO₂ to HfO₂, which should shift nothing, yet its vacuum step lies 0.26 ± 0.05 V from that of the stack with no layer, for an unknown cause. So the zero of these shifts is unsure by about that much, and those from the blank were mostly more negative than the measured ones.", "threshold_shift_of_all_cells_V": {"mean": -0.279, "standard_error": 0.066, "cells": 128, "mean_from_the_stack_with_no_layer": -0.014}, "r2SCAN": {"vacuum_step_hafnia_less_silica_eV": -1.658, "slab_gap_eV": 3.967, "highest_filled_state_shares": {"O": 0.92, "Si": 0.0, "Hf": 0.02, "Mg": 0.01, "Th": 0.05}, "lowest_empty_state_shares": {"O": 0.4, "Si": 0.0, "Hf": 0.6, "Mg": 0.0, "Th": 0.0}, "threshold_shift_V": 0.429, "largest_force_left_eV_per_angstrom": 0.091, "dopants": {"Mg": {"effective_coordination_number": 4.26, "oxygen_bond_angstrom": 2.047, "share_of_its_oxygens_on_Si": 0.44, "share_of_its_oxygens_on_Hf": 0.62}, "Th": {"effective_coordination_number": 5.07, "oxygen_bond_angstrom": 2.311, "share_of_its_oxygens_on_Si": 0.53, "share_of_its_oxygens_on_Hf": 0.42}}, "Si_O_Si_bridges": 41, "oxygens_on_one_Si": 14, "O_O_bonds": 0}, "structure_from_the_learned_potentials": {"cell_angstrom": [10.5, 10.5, 29.0], "elements": "O Si O O Si Si O O O O O Si O Si O Si O O Si O O O O Si Si O Si O Si O Si O O O Si Si O O Si O O O Si O Si O Si Si Si O O O Si Si O O O Si O O O O O O O Si O O O O O O O O O Hf Hf O O O O O O O O Hf O O O O O O O Hf O O O O O O Hf Hf O O O O Hf O Hf Hf O O O Hf Hf O O O O Hf O O O Hf O Hf O O O Hf Hf Hf O Hf O Hf O Hf Hf Hf Hf O O Hf Mg O O O Mg Th O O O Th O O Mg O O O Th Th O Mg", "tags": "10000011001001100010110110111100101010111001000100110000111000100000101021221112222212211222121221111221111112211112122111212222222222111122111111111111111111111111", "positions_angstrom": [[8.833, 9.264, 9.763], [5.124, 1.172, 6.387], [5.323, 3.706, 8.725], [8.865, 1.651, 6.09], [7.66, 2.62, 6.609], [10.136, 1.412, 7.06], [8.989, 1.599, 10.5], [3.282, 0.289, 10.804], [8.237, 4.099, 6.356], [4.528, 6.225, 8.731], [8.126, 7.644, 11.882], [8.641, 9.618, 8.217], [7.549, 8.554, 5.365], [2.003, 1.779, 17.628], [7.477, 2.071, 12.746], [0.167, 6.698, 8.751], [8.772, 8.165, 7.515], [3.753, 8.69, 9.192], [2.717, 9.871, 9.568], [9.89, 0.076, 7.938], [9.596, 4.16, 10.274], [7.357, 10.152, 11.601], [0.75, 8.021, 7.955], [8.213, 6.393, 13.013], [2.524, 0.885, 12.123], [2.434, 0.303, 8.251], [6.757, 8.574, 11.487], [6.873, 5.515, 13.19], [2.146, 3.48, 10.959], [3.237, 4.208, 10.036], [5.025, 7.752, 8.776], [9.002, 6.321, 5.547], [6.282, 1.761, 10.413], [10.246, 2.674, 8.089], [10.271, 2.455, 15.58], [6.013, 2.256, 8.922], [2.918, 0.206, 13.561], [3.163, 4.462, 7.328], [10.015, 2.674, 9.743], [1.3, 4.695, 11.684], [5.845, 8.28, 12.778], [3.552, 1.296, 6.007], [1.809, 5.321, 7.026], [2.232, 0.388, 18.554], [9.44, 5.14, 6.575], [1.423, 5.681, 8.578], [2.34, 0.419, 6.641], [10.34, 5.251, 11.21], [8.935, 7.883, 5.906], [7.305, 10.165, 7.492], [1.389, 9.2, 10.19], [8.495, 6.969, 14.489], [4.047, 4.688, 8.72], [1.264, 8.144, 6.406], [5.156, 1.198, 8.025], [0.493, 4.634, 6.305], [6.11, 8.101, 10.025], [7.535, 1.296, 11.357], [1.08, 2.545, 10.18], [9.471, 5.82, 8.052], [0.996, 1.225, 6.235], [10.416, 8.448, 5.502], [0.881, 8.89, 13.447], [2.024, 6.709, 6.159], [6.22, 2.295, 5.897], [6.49, 9.203, 6.444], [7.465, 2.416, 8.213], [5.609, 8.139, 7.3], [10.428, 6.714, 10.381], [2.268, 9.375, 6.118], [2.83, 2.522, 12.079], [5.518, 10.246, 5.71], [4.293, 5.144, 23.585], [0.613, 5.103, 16.143], [6.778, 10.393, 21.817], [8.253, 3.394, 23.204], [9.442, 6.766, 19.391], [5.414, 8.745, 19.984], [8.174, 8.472, 19.389], [1.528, 3.39, 21.818], [4.295, 8.642, 23.581], [6.775, 3.394, 21.821], [9.5, 3.402, 21.617], [4.296, 1.643, 23.582], [2.969, 5.444, 19.426], [5.663, 5.144, 22.112], [4.253, 10.395, 21.624], [9.777, 0.908, 15.231], [5.464, 5.216, 19.986], [1.528, 6.89, 21.82], [1.853, 1.638, 23.632], [9.548, 1.646, 23.57], [3.422, 6.766, 14.362], [0.414, 5.141, 22.103], [3.024, 8.487, 19.164], [7.107, 8.645, 23.632], [1.852, 5.138, 23.633], [7.878, 1.653, 19.854], [10.459, 1.628, 19.94], [6.747, 5.23, 16.02], [6.558, 1.778, 18.168], [0.417, 8.639, 22.101], [4.249, 6.896, 21.626], [4.544, 9.138, 15.24], [10.176, 9.967, 17.731], [7.241, 8.724, 16.205], [6.676, 8.823, 18.102], [6.255, 1.664, 16.112], [4.296, 6.923, 19.532], [0.418, 1.64, 22.1], [7.108, 1.642, 23.631], [7.792, 0.111, 17.95], [5.204, 10.373, 17.923], [2.72, 8.633, 14.465], [6.883, 5.145, 18.09], [1.853, 8.642, 23.632], [8.569, 6.308, 17.63], [6.777, 6.893, 21.822], [1.53, 10.391, 21.815], [4.099, 3.66, 19.51], [8.13, 5.135, 19.794], [9.059, 3.517, 15.386], [9.546, 5.146, 23.577], [9.166, 3.268, 19.588], [9.548, 8.642, 23.572], [8.254, 6.892, 23.205], [4.248, 3.399, 21.626], [9.5, 6.894, 21.616], [7.106, 5.143, 23.635], [2.998, 3.389, 23.21], [8.254, 10.392, 23.202], [5.665, 1.643, 22.11], [9.504, 10.394, 21.616], [3.0, 10.39, 23.208], [0.17, 8.759, 19.987], [1.46, 5.032, 17.938], [4.993, 1.67, 19.832], [1.284, 8.871, 18.084], [3.0, 6.889, 23.21], [5.666, 8.644, 22.11], [4.005, 10.295, 19.52], [5.657, 6.976, 17.983], [0.159, 4.86, 19.694], [9.253, 10.44, 19.497], [9.168, 5.581, 15.85], [1.037, 2.632, 14.567], [0.886, 0.685, 12.119], [3.116, 4.896, 16.829], [0.907, 0.564, 14.125], [10.23, 9.231, 11.534], [5.434, 3.548, 18.073], [2.362, 3.01, 18.671], [7.973, 3.317, 17.915], [5.923, 7.311, 14.85], [1.862, 8.876, 16.186], [3.017, 1.612, 16.412], [8.778, 10.105, 16.283], [9.529, 5.555, 12.546], [0.705, 6.933, 18.213], [4.609, 3.701, 14.336], [6.755, 3.339, 14.558], [2.64, 4.456, 14.796], [0.486, 2.354, 17.144], [4.592, 0.498, 15.952]]}, "structure_after_r2SCAN": {"cell_angstrom": [10.5, 10.5, 29.0], "elements": "O Si O O Si Si O O O O O Si O Si O Si O O Si O O O O Si Si O Si O Si O Si O O O Si Si O O Si O O O Si O Si O Si Si Si O O O Si Si O O O Si O O O O O O O Si O O O O O O O O O Hf Hf O O O O O O O O Hf O O O O O O O Hf O O O O O O Hf Hf O O O O Hf O Hf Hf O O O Hf Hf O O O O Hf O O O Hf O Hf O O O Hf Hf Hf O Hf O Hf O Hf Hf Hf Hf O O Hf Mg O O O Mg Th O O O Th O O Mg O O O Th Th O Mg", "tags": "10000011001001100010110110111100101010111001000100110000111000100000101021221112222212211222121221111221111112211112122111212222222222111122111111111111111111111111", "positions_angstrom": [[8.732, 9.29, 9.753], [5.124, 1.172, 6.387], [5.323, 3.706, 8.725], [8.865, 1.651, 6.09], [7.66, 2.62, 6.609], [10.136, 1.412, 7.06], [8.982, 1.64, 10.481], [3.265, 0.306, 10.806], [8.237, 4.099, 6.356], [4.528, 6.225, 8.731], [8.059, 7.706, 11.737], [8.641, 9.618, 8.217], [7.549, 8.554, 5.365], [1.478, 2.102, 17.315], [7.41, 2.182, 12.681], [0.167, 6.698, 8.751], [8.772, 8.165, 7.515], [3.753, 8.69, 9.192], [2.709, 9.865, 9.57], [9.89, 0.076, 7.938], [9.553, 4.198, 10.281], [7.391, 10.223, 11.603], [0.75, 8.021, 7.955], [8.058, 6.469, 12.849], [2.466, 0.976, 12.059], [2.434, 0.303, 8.251], [6.741, 8.673, 11.374], [6.746, 5.548, 12.868], [2.121, 3.572, 10.947], [3.235, 4.282, 10.052], [5.025, 7.752, 8.776], [9.002, 6.321, 5.547], [6.251, 1.748, 10.402], [10.246, 2.674, 8.089], [9.839, 2.695, 15.229], [6.013, 2.256, 8.922], [2.79, 0.388, 13.564], [3.163, 4.462, 7.328], [10.005, 2.724, 9.733], [1.254, 4.772, 11.691], [5.73, 8.42, 12.589], [3.552, 1.296, 6.007], [1.809, 5.321, 7.026], [1.714, 0.74, 18.259], [9.44, 5.14, 6.575], [1.423, 5.681, 8.578], [2.34, 0.419, 6.641], [10.278, 5.308, 11.208], [8.935, 7.883, 5.906], [7.305, 10.165, 7.492], [1.378, 9.207, 10.185], [8.184, 7.104, 14.311], [4.047, 4.688, 8.72], [1.264, 8.144, 6.406], [5.156, 1.198, 8.025], [0.493, 4.634, 6.305], [6.136, 8.159, 9.933], [7.527, 1.36, 11.338], [1.077, 2.649, 10.142], [9.471, 5.82, 8.052], [0.996, 1.225, 6.235], [10.416, 8.448, 5.502], [0.643, 9.101, 13.425], [2.024, 6.709, 6.159], [6.22, 2.295, 5.897], [6.49, 9.203, 6.444], [7.465, 2.416, 8.213], [5.609, 8.139, 7.3], [10.4, 6.745, 10.363], [2.268, 9.375, 6.118], [2.806, 2.591, 12.036], [5.518, 10.246, 5.71], [3.718, 5.501, 23.227], [0.222, 5.332, 15.876], [6.202, 10.75, 21.46], [7.677, 3.75, 22.847], [8.892, 7.105, 19.047], [4.888, 9.081, 19.623], [7.625, 8.81, 19.017], [0.952, 3.747, 21.461], [3.72, 8.999, 23.224], [6.199, 3.751, 21.464], [8.924, 3.758, 21.259], [3.72, 2.0, 23.224], [2.426, 5.793, 19.22], [5.087, 5.501, 21.754], [3.677, 10.752, 21.267], [9.419, 1.134, 14.876], [4.933, 5.567, 19.615], [0.952, 7.246, 21.463], [1.278, 1.995, 23.274], [8.972, 2.002, 23.213], [3.115, 6.953, 14.16], [-0.162, 5.497, 21.746], [2.484, 8.834, 18.918], [6.532, 9.001, 23.275], [1.277, 5.494, 23.276], [7.329, 1.991, 19.501], [9.914, 1.974, 19.588], [6.291, 5.472, 15.708], [6.015, 2.105, 17.805], [-0.158, 8.996, 21.744], [3.673, 7.252, 21.269], [4.259, 9.295, 15.116], [9.686, 10.312, 17.401], [6.897, 8.969, 15.903], [6.151, 9.182, 17.714], [5.746, 1.943, 15.765], [3.772, 7.27, 19.162], [-0.158, 1.996, 21.743], [6.532, 1.999, 23.274], [7.279, 0.455, 17.582], [4.682, 10.728, 17.577], [2.447, 8.797, 14.37], [6.353, 5.458, 17.777], [1.278, 8.998, 23.275], [8.076, 6.575, 17.312], [6.201, 7.25, 21.465], [0.954, 10.747, 21.458], [3.568, 4.012, 19.146], [7.576, 5.463, 19.478], [8.627, 3.753, 15.085], [8.97, 5.502, 23.22], [8.62, 3.6, 19.235], [8.972, 8.998, 23.215], [7.678, 7.248, 22.848], [3.672, 3.755, 21.269], [8.925, 7.251, 21.259], [6.53, 5.5, 23.277], [2.423, 3.746, 22.853], [7.678, 10.748, 22.845], [5.089, 1.999, 21.753], [8.928, 10.75, 21.259], [2.424, 10.746, 22.85], [-0.4, 9.108, 19.66], [0.988, 5.414, 17.693], [4.452, 2.024, 19.491], [0.767, 9.21, 17.84], [2.424, 7.246, 22.853], [5.09, 9.0, 21.752], [3.493, 10.642, 19.172], [5.16, 7.312, 17.602], [-0.389, 5.21, 19.374], [8.706, 10.786, 19.136], [8.787, 5.758, 15.641], [0.626, 2.915, 14.26], [0.844, 0.797, 11.999], [2.703, 5.336, 16.671], [0.706, 0.838, 14.008], [10.15, 9.359, 11.463], [4.91, 3.872, 17.723], [1.824, 3.357, 18.331], [7.447, 3.645, 17.566], [5.624, 7.481, 14.638], [1.575, 9.132, 16.056], [2.502, 1.945, 16.095], [8.33, 10.409, 15.944], [9.452, 5.664, 12.522], [0.161, 7.282, 17.895], [4.219, 4.036, 14.078], [6.369, 3.584, 14.241], [2.272, 4.711, 14.619], [-0.034, 2.594, 16.812], [4.073, 0.792, 15.531]]}, "run_times": ["melt and quench of 2 cells with the learned potential PET-MAD, 64 runs (164 atoms): 2,047 to 6,307 s each on 4 vCPUs (AMD EPYC, Intel Xeon).", "r²SCAN relaxation, 128 runs (164 atoms): 174 to 1,179 s each on 16 vCPUs (AMD EPYC, Intel Xeon).", "HSE06 single point, 4 runs (164 atoms): 700 to 747 s each on 16 vCPUs (AMD EPYC)."]}